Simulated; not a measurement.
{"formula": "VO(SO4)", "space_group": "Pnma", "property": "Raman spectrum", "method": {"name": "harmonic modes at Γ, from force constants by displacements in r²SCAN+U, and Raman tensors by perturbation theory in PBEsol, with Placzek's formula for a powder's areas at 532 nm and 300 K, off resonance", "program": "The DFT code, with our own scripts for the modes, their symmetries and their areas", "known_error": "In our tests on 11 magnets with a gap, ten of them with a U, half of 62 measured Raman lines were met within 1.2%, and nine in ten within 3.8%."}, "notes": ["Strongest means of largest area. Widths aren't calculated, and a narrow line may stand taller.", "At third order the DFT code takes a magnet only in a GGA without a U, whose gap is usually far too narrow, and the response may then be several times too large. So the lines' areas, the permittivity and any longitudinal frequency are unsettled, and nothing that rests on them counts as a value.", "Only a few kinds of bond are examined in naming a mode's motion, so it may also stretch others.", "Scattering by magnons is left out.", "The remaining notes are on the crystal's structure and ground state.", "r²SCAN+U can choose the wrong magnetic order, or give one to a crystal that really has none.", "A U can give moments to a compound with one d electron that really has none, as it does the metal SrVO₃, and VO₂, whose ions really pair."], "caution": "Some of these results are doubtful; see the notes after them.", "structure": {"cell": {"a": 7.249, "b": 6.299, "c": 7.215}, "sites": [["V", "4c", 0.1624, 0.25, 0.2328], ["S", "4c", 0.3751, 0.25, 0.6283], ["O", "4c", 0.0474, 0.25, 0.9814], ["O", "4c", 0.2113, 0.25, 0.5072], ["O", "4c", 0.3781, 0.25, 0.1785], ["O", "8d", 0.1271, 0.564, 0.2517]], "relaxed_in": "r²SCAN+U (U = 1 eV on V)", "starting_structure": "a measured one from the Crystallography Open Database"}, "values": {"lines_allowed_by_symmetry": 42, "strongest_line_cm-1": null, "strongest_line_percent_of_area": null, "strongest_line_efficiency_1e-9_per_cm_per_sr": null, "total_efficiency_1e-9_per_cm_per_sr": null, "lines": [{"frequency_cm-1": 58, "symmetry": "B3g", "area_percent_of_strongest": null, "kinetic_energy_and_motion": "O 95%"}, {"frequency_cm-1": 87, "symmetry": "B3g", "area_percent_of_strongest": null, "kinetic_energy_and_motion": "O 81%, S 16%"}, {"frequency_cm-1": 101, "symmetry": "B1g", "area_percent_of_strongest": null, "kinetic_energy_and_motion": "O 77%, V 22%"}, {"frequency_cm-1": 105, "symmetry": "Ag", "area_percent_of_strongest": null, "kinetic_energy_and_motion": "V 58%, O 39%"}, {"frequency_cm-1": 133, "symmetry": "B1g", "area_percent_of_strongest": null, "kinetic_energy_and_motion": "O 71%, V 18%"}, {"frequency_cm-1": 144, "symmetry": "Ag", "area_percent_of_strongest": null, "kinetic_energy_and_motion": "O 60%, S 32%"}, {"frequency_cm-1": 146, "symmetry": "B2g", "area_percent_of_strongest": null, "kinetic_energy_and_motion": "O 60%, V 26%"}, {"frequency_cm-1": 158, "symmetry": "B3g", "area_percent_of_strongest": null, "kinetic_energy_and_motion": "V 47%, O 46%"}, {"frequency_cm-1": 176, "symmetry": "B2g", "area_percent_of_strongest": null, "kinetic_energy_and_motion": "O 65%, S 31%"}, {"frequency_cm-1": 179, "symmetry": "B1g", "area_percent_of_strongest": null, "kinetic_energy_and_motion": "O 89%"}, {"frequency_cm-1": 242, "symmetry": "Ag", "area_percent_of_strongest": null, "kinetic_energy_and_motion": "O 53%, V 38%"}, {"frequency_cm-1": 245, "symmetry": "B2g", "area_percent_of_strongest": null, "kinetic_energy_and_motion": "O 91%"}, {"frequency_cm-1": 262, "symmetry": "Ag", "area_percent_of_strongest": null, "kinetic_energy_and_motion": "O 59%, V 25%, S 16%"}, {"frequency_cm-1": 273, "symmetry": "B2g", "area_percent_of_strongest": null, "kinetic_energy_and_motion": "O 62%, V 23%, S 15%"}, {"frequency_cm-1": 278, "symmetry": "Ag", "area_percent_of_strongest": null, "kinetic_energy_and_motion": "O 86%"}, {"frequency_cm-1": 293, "symmetry": "B1g", "area_percent_of_strongest": null, "kinetic_energy_and_motion": "O 72%, V 22%"}, {"frequency_cm-1": 298, "symmetry": "B3g", "area_percent_of_strongest": null, "kinetic_energy_and_motion": "O 94%"}, {"frequency_cm-1": 327, "symmetry": "Ag", "area_percent_of_strongest": null, "kinetic_energy_and_motion": "O 62%, V 34%"}, {"frequency_cm-1": 341, "symmetry": "B2g", "area_percent_of_strongest": null, "kinetic_energy_and_motion": "V 63%, O 33%"}, {"frequency_cm-1": 371, "symmetry": "B2g", "area_percent_of_strongest": null, "kinetic_energy_and_motion": "O 58%, V 42%"}, {"frequency_cm-1": 379, "symmetry": "B3g", "area_percent_of_strongest": null, "kinetic_energy_and_motion": "O 60%, V 37%"}, {"frequency_cm-1": 379, "symmetry": "B1g", "area_percent_of_strongest": null, "kinetic_energy_and_motion": "O 66%, V 31%"}, {"frequency_cm-1": 415, "symmetry": "B1g", "area_percent_of_strongest": null, "kinetic_energy_and_motion": "O 99%"}, {"frequency_cm-1": 429, "symmetry": "B3g", "area_percent_of_strongest": null, "kinetic_energy_and_motion": "O 100%"}, {"frequency_cm-1": 488, "symmetry": "Ag", "area_percent_of_strongest": null, "kinetic_energy_and_motion": "O 99%"}, {"frequency_cm-1": 498, "symmetry": "B2g", "area_percent_of_strongest": null, "kinetic_energy_and_motion": "O 92%"}, {"frequency_cm-1": 576, "symmetry": "B3g", "area_percent_of_strongest": null, "kinetic_energy_and_motion": "O 69%, S 27%"}, {"frequency_cm-1": 578, "symmetry": "B1g", "area_percent_of_strongest": null, "kinetic_energy_and_motion": "O 71%, S 25%"}, {"frequency_cm-1": 641, "symmetry": "Ag", "area_percent_of_strongest": null, "kinetic_energy_and_motion": "O 67%, S 27%"}, {"frequency_cm-1": 648, "symmetry": "Ag", "area_percent_of_strongest": null, "kinetic_energy_and_motion": "O 75%, S 25%"}, {"frequency_cm-1": 650, "symmetry": "B2g", "area_percent_of_strongest": null, "kinetic_energy_and_motion": "O 71%, S 28%"}, {"frequency_cm-1": 663, "symmetry": "B2g", "area_percent_of_strongest": null, "kinetic_energy_and_motion": "O 74%, S 22%"}, {"frequency_cm-1": 863, "symmetry": "Ag", "area_percent_of_strongest": null, "kinetic_energy_and_motion": "O 80%, V 20%"}, {"frequency_cm-1": 1009, "symmetry": "B2g", "area_percent_of_strongest": null, "kinetic_energy_and_motion": "O 73%, V 21%"}, {"frequency_cm-1": 1052, "symmetry": "B2g", "area_percent_of_strongest": null, "kinetic_energy_and_motion": "O 97%; stretches S–O"}, {"frequency_cm-1": 1064, "symmetry": "Ag", "area_percent_of_strongest": null, "kinetic_energy_and_motion": "O 96%; stretches S–O"}, {"frequency_cm-1": 1084, "symmetry": "Ag", "area_percent_of_strongest": null, "kinetic_energy_and_motion": "O 62%, S 38%; stretches S–O"}, {"frequency_cm-1": 1089, "symmetry": "B3g", "area_percent_of_strongest": null, "kinetic_energy_and_motion": "O 55%, S 44%; stretches S–O"}, {"frequency_cm-1": 1103, "symmetry": "B1g", "area_percent_of_strongest": null, "kinetic_energy_and_motion": "O 54%, S 45%; stretches S–O"}, {"frequency_cm-1": 1108, "symmetry": "Ag", "area_percent_of_strongest": null, "kinetic_energy_and_motion": "O 62%, S 38%; stretches S–O"}, {"frequency_cm-1": 1109, "symmetry": "B2g", "area_percent_of_strongest": null, "kinetic_energy_and_motion": "O 60%, S 39%; stretches S–O"}, {"frequency_cm-1": 1183, "symmetry": "B2g", "area_percent_of_strongest": null, "kinetic_energy_and_motion": "O 63%, S 35%; stretches S–O"}], "optical_modes_by_where_symmetry_allows_them": {"Raman": "13Ag + 8B1g + 13B2g + 8B3g", "infrared": "12B1u + 7B2u + 12B3u", "neither Raman nor infrared": "8Au"}, "mean_electronic_permittivity_in_PBEsol": null}, "ground_state": {"method": "r²SCAN+U", "program": "dft", "energy_above_hull_meV_per_atom": 0, "magnetic_order": "antiferromagnetic"}, "notes_on_the_results": {"notes": ["Those differ slightly, which adds to the error of any difference between the runs, and can by itself fail a check.", "By the unsettled areas, the line of largest area, at 863 cm⁻¹ and of symmetry Ag, has an efficiency of 5221 × 10⁻⁹ per cm and steradian, and 55% of the area of all the lines. Together, they have 9410 × 10⁻⁹ per cm and steradian.", "In the vibration at 863 cm⁻¹, with the largest move of an atom taken as 0.1 Å, the first-order changes of length include +0.13 Å for V–O (1.61 Å long).", "For the three strongest lines by the unsettled areas, the sites with at least 15% of the kinetic energy are: O3 (80%) and V (20%) in the Ag line at 863 cm⁻¹; O3 (72%) in the Ag line at 278 cm⁻¹; V (58%) in the Ag line at 105 cm⁻¹. An element's sites are numbered in the structure's order.", "With a least direct gap of only 0.56 eV in PBEsol, the Raman strengths are rough, and in our test a gap of 1.2 eV gave ZnO the wrong strongest line. They grow fast as a gap narrows, so any error in the gap shows in them, and a laser of 2.33 eV that is near the real gap, or above it, gives other strengths, by resonance.", "A separate calculation of its harmonic spectrum, by frozen waves, found no imaginary mode at its own wavevectors."]}, "run_times": {"this_property": ["r²SCAN+U finite-difference Γ-point phonons with their ground state (28 atoms, 48 k-points, spin-polarised): 22 min on 16 vCPUs (Intel Xeon).", "PBEsol single point (28 atoms, 36 k-points, spin-polarised): 32 s on 4 vCPUs (Intel Xeon).", "PBEsol DFPT Raman tensors and χ⁽²⁾ with their ground state (28 atoms, 4×4×4 k-mesh, 4×4×4 k-mesh for the field's response in a reduced basis, spin-polarised): 42 min on 16 vCPUs (Intel Xeon).", "PBEsol single point (28 atoms, 36 k-points, spin-polarised): 68 s on 4 vCPUs (Intel Xeon).", "PBEsol single point (28 atoms, 120 k-points, spin-polarised): 54 s on 16 vCPUs (Intel Xeon).", "PBEsol single point with band energies, 3 runs (28 atoms, 120 k-points, spin-polarised): from 32 s (bands at 15 k-points) to 2.4 min (bands at 94 k-points) on 16 vCPUs, summing to 3.8 min.", "Together these used 18 vCPU-hours."]}}